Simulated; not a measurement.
{"material": "amorphous SiO₂/largely crystalline HfO₂ with an oxide layer of 50% Ca and 50% Dy", "family": "dipole layers between amorphous silica and largely crystalline hafnia", "design": {"dopant": "Ca", "codopant": "Dy", "share": 50}, "added_cations_1e14_per_cm2": {"Ca": 3.63, "Dy": 3.63}, "method": "Learned potentials made this structure. NEP89 quenched the two films, and PET-MAD relaxed them, and then, with every mass set to 25 u, melted the middle of the stack at 5000 K, held it at 3200 K for 4.5 ps, cooled it to 1400 K in 9 ps and then to 100 K, and relaxed it. r²SCAN in our DFT code at 500 eV (PAW, Γ point, dipole correction) then relaxed it for up to 12 steps, towards 0.12 eV/Å. Atoms tagged 0 stayed where the potentials put them, and those tagged 2 moved as one body. The undoped stacks' and crystalline oxides' values were calculated beforehand in our DFT code, with the same PAW files. A threshold shift is the vacuum step of a blank, which is the same stack with a layer of HfO₂, less this stack's. The learned potential is poor for open 4f shells, so it melted Y in place of Dy, and only the DFT relaxation tells the two apart. There Dy is trivalent, with its 4f electrons held in the core, so their levels are left out of the gap.", "check_against_measurements": "This method missed its check: for six elements, differences between mean shifts were 0.32 V off, where 0.25 was allowed and predicting no change gives 0.44. That supports a large change's direction, and not its size. The other quantities are unchecked. No measured shift was compared for Ca. Measured with Dy alone, in other stacks: about −0.25 V from a 1 nm cap, of which an unknown share reached the interface (Van Elshocht et al., Journal of Vacuum Science and Technology B 27, 209, 2009).", "limits": "There is no silicon channel, gate metal or fixed charge, and the layer was put at the interface by hand. The potentials have no explicit long-range electrostatics. PET-MAD's energies favour large dipoles more than r²SCAN's do, so it probably exaggerates differences between layers. The slab's free faces can set its gap. The melt's height is fixed by an assumed volume for each oxide, which the added thickness mostly repeats.", "note": "This is one small glass. Its step scatters from glass to glass by 0.6 to 1.2 V, depending on the layer, so only the mean of many is a prediction. A state's shares are as our DFT code divides it among the atoms, and another division would give other shares.", "caution": "Some of these results are doubtful; see the notes after them.", "zero_of_the_shifts": "The blank only adds HfO₂ to HfO₂, which should shift nothing, yet its vacuum step lies 0.26 ± 0.05 V from that of the stack with no layer, for an unknown cause. So the zero of these shifts is unsure by about that much, and those from the blank were mostly more negative than the measured ones.", "threshold_shift_of_all_cells_V": {"mean": -0.68, "standard_error": 0.082, "cells": 128, "mean_from_the_stack_with_no_layer": -0.415}, "r2SCAN": {"vacuum_step_hafnia_less_silica_eV": -0.463, "slab_gap_eV": 4.329, "highest_filled_state_shares": {"O": 0.95, "Si": 0.0, "Hf": 0.02, "Ca": 0.01, "Dy": 0.01}, "lowest_empty_state_shares": {"O": 0.62, "Si": 0.09, "Hf": 0.05, "Ca": 0.11, "Dy": 0.14}, "threshold_shift_V": -1.378, "largest_force_left_eV_per_angstrom": 0.471, "dopants": {"Ca": {"effective_coordination_number": 4.99, "oxygen_bond_angstrom": 2.346, "share_of_its_oxygens_on_Si": 0.44, "share_of_its_oxygens_on_Hf": 0.56}, "Dy": {"effective_coordination_number": 5.28, "oxygen_bond_angstrom": 2.259, "share_of_its_oxygens_on_Si": 0.25, "share_of_its_oxygens_on_Hf": 0.8}}, "Si_O_Si_bridges": 44, "oxygens_on_one_Si": 8, "O_O_bonds": 0}, "structure_from_the_learned_potentials": {"cell_angstrom": [10.5, 10.5, 29.0], "elements": "O Si O Si O O Si Si O Si O Si O O O O Si O O O O Si Si O O O Si O O O O O Si O O O O Si O O O O Si O O Si Si Si O O O Si O O Si O O O O O O Si Si O O O O O Si Si Si Si O Hf O O Hf O O O Hf Hf O O O Hf O Hf O Hf O O Hf O O O O Hf O O O O O Hf Hf O O Hf Hf O O Hf Hf O Hf O O Hf O O O O O O O O Hf O Hf O Hf O O O O O O Hf O O O Hf Hf Hf Ca Ca Ca O Dy O O O O O Dy Ca O O O O Dy Dy", "tags": "001110000111110001010111100110010101011101101011111100110110000000000011112222222112121111212222121111112121222222222121111222211122121211112111111111111111111111", "positions_angstrom": [[10.264, 2.8, 5.473], [2.263, 7.018, 7.017], [4.781, 5.789, 12.333], [7.515, 0.919, 12.471], [3.77, 7.895, 10.751], [3.798, 2.827, 8.262], [10.419, 5.594, 7.513], [8.931, 3.667, 5.982], [3.517, 6.931, 6.014], [5.688, 6.959, 13.002], [5.485, 1.897, 9.856], [4.025, 2.586, 9.853], [7.795, 4.331, 11.656], [5.0, 10.02, 10.735], [2.628, 7.058, 8.598], [5.298, 7.05, 7.838], [6.586, 6.3, 8.43], [8.046, 10.141, 13.393], [7.691, 7.498, 8.495], [8.978, 6.524, 10.594], [1.378, 5.684, 6.834], [8.776, 9.354, 14.662], [4.19, 9.108, 11.724], [9.225, 2.697, 10.058], [0.81, 0.172, 11.049], [4.754, 1.205, 6.321], [3.985, 2.627, 6.658], [7.324, 0.422, 10.856], [1.703, 1.506, 13.249], [5.816, 10.239, 8.291], [1.142, 0.468, 6.103], [5.03, 8.432, 12.919], [9.658, 3.0, 8.543], [2.974, 9.985, 12.312], [2.437, 2.69, 6.109], [3.228, 3.889, 12.983], [10.167, 6.987, 8.289], [7.564, 5.821, 11.108], [4.11, 4.053, 10.501], [6.281, 1.678, 13.16], [7.506, 3.908, 5.195], [1.171, 8.087, 10.57], [6.012, 0.373, 9.861], [3.308, 9.922, 7.413], [10.302, 4.23, 12.204], [5.055, 7.336, 6.251], [0.52, 9.517, 9.973], [9.07, 7.558, 9.313], [6.485, 5.72, 9.914], [8.783, 1.994, 12.474], [9.466, 9.04, 9.822], [3.547, 4.875, 11.781], [1.452, 8.335, 6.509], [1.031, 9.946, 8.51], [2.483, 7.166, 10.188], [2.93, 1.702, 10.716], [5.306, 8.948, 6.027], [2.328, 5.82, 11.109], [7.081, 6.915, 12.17], [5.923, 6.235, 5.385], [10.247, 4.506, 8.695], [1.723, 9.815, 7.088], [6.281, 4.722, 5.957], [6.855, 5.044, 7.446], [4.933, 3.802, 6.029], [8.547, 2.899, 7.364], [9.44, 5.187, 6.292], [0.447, 2.175, 7.958], [0.943, 2.064, 6.388], [4.836, 10.209, 6.986], [2.115, 0.814, 11.848], [9.122, 3.319, 11.6], [9.498, 5.143, 18.095], [7.579, 9.105, 18.413], [0.584, 6.261, 23.741], [0.578, 8.703, 23.803], [9.333, 2.315, 23.38], [2.329, 6.31, 21.782], [4.079, 6.26, 23.74], [2.33, 1.063, 21.798], [2.329, 7.556, 23.372], [0.479, 9.041, 18.278], [6.059, 6.557, 14.477], [9.33, 9.035, 21.989], [3.894, 7.608, 16.373], [5.832, 2.315, 23.38], [4.058, 10.287, 20.148], [5.795, 1.173, 19.694], [1.071, 7.808, 16.757], [2.329, 6.141, 19.692], [5.827, 6.314, 21.782], [9.223, 2.641, 17.904], [0.582, 4.898, 22.264], [2.33, 3.781, 21.983], [7.581, 8.703, 23.805], [0.581, 3.46, 23.799], [7.658, 10.407, 20.111], [9.33, 7.559, 23.373], [4.061, 2.137, 19.231], [9.318, 10.499, 18.086], [4.115, 5.021, 15.817], [5.968, 10.432, 18.112], [6.888, 2.85, 16.541], [9.362, 6.414, 19.683], [4.08, 10.15, 22.28], [7.351, 2.422, 19.471], [9.333, 6.311, 21.786], [0.553, 3.586, 17.346], [7.582, 10.151, 22.283], [5.832, 3.786, 21.985], [7.582, 1.018, 23.757], [2.331, 2.313, 23.381], [0.58, 10.15, 22.281], [9.334, 3.781, 21.981], [7.584, 4.897, 22.262], [0.584, 1.016, 23.757], [4.079, 8.701, 23.801], [9.356, 1.382, 19.595], [4.082, 1.015, 23.756], [5.719, 5.096, 18.146], [2.162, 10.273, 17.95], [3.919, 7.473, 19.42], [7.621, 5.156, 20.014], [5.832, 9.039, 21.993], [7.584, 3.46, 23.795], [5.831, 1.067, 21.798], [5.83, 7.557, 23.372], [0.54, 5.186, 20.232], [5.587, 6.328, 16.374], [7.537, 7.687, 19.901], [4.08, 4.897, 22.264], [2.33, 9.036, 21.99], [4.054, 5.09, 20.196], [9.331, 1.062, 21.8], [0.806, 2.34, 19.237], [7.579, 6.263, 23.735], [0.526, 10.397, 20.098], [2.342, 1.061, 19.627], [2.183, 2.556, 16.681], [2.137, 5.175, 17.909], [4.08, 3.458, 23.797], [7.616, 4.086, 17.976], [2.326, 6.329, 15.927], [5.784, 6.456, 19.671], [0.192, 6.697, 12.568], [3.913, 3.738, 17.711], [5.32, 3.504, 14.043], [9.228, 7.864, 18.048], [9.479, 6.593, 16.209], [10.347, 2.459, 15.637], [0.528, 5.044, 15.882], [10.037, 10.32, 15.122], [0.797, 7.635, 19.605], [6.07, 7.741, 17.888], [4.168, 9.073, 18.03], [1.168, 3.83, 13.909], [9.299, 7.853, 14.312], [7.551, 5.598, 16.463], [1.784, 6.349, 14.056], [7.831, 9.471, 16.02], [8.47, 1.353, 16.222], [1.334, 0.955, 15.367]]}, "structure_after_r2SCAN": {"cell_angstrom": [10.5, 10.5, 29.0], "elements": "O Si O Si O O Si Si O Si O Si O O O O Si O O O O Si Si O O O Si O O O O O Si O O O O Si O O O O Si O O Si Si Si O O O Si O O Si O O O O O O Si Si O O O O O Si Si Si Si O Hf O O Hf O O O Hf Hf O O O Hf O Hf O Hf O O Hf O O O O Hf O O O O O Hf Hf O O Hf Hf O O Hf Hf O Hf O O Hf O O O O O O O O Hf O Hf O Hf O O O O O O Hf O O O Hf Hf Hf Ca Ca Ca O Dy O O O O O Dy Ca O O O O Dy Dy", "tags": "001110000111110001010111100110010101011101101011111100110110000000000011112222222112121111212222121111112121222222222121111222211122121211112111111111111111111111", "positions_angstrom": [[10.264, 2.8, 5.473], [2.263, 7.018, 7.017], [4.58, 5.846, 12.426], [7.693, 0.671, 12.433], [3.764, 7.831, 10.728], [3.798, 2.827, 8.262], [10.419, 5.594, 7.513], [8.931, 3.667, 5.982], [3.517, 6.931, 6.014], [5.593, 6.977, 12.988], [5.506, 1.902, 9.891], [4.035, 2.595, 9.852], [7.742, 4.259, 11.618], [4.858, 10.043, 10.626], [2.628, 7.058, 8.598], [5.298, 7.05, 7.838], [6.586, 6.3, 8.43], [8.474, 9.913, 13.155], [7.691, 7.498, 8.495], [8.889, 6.456, 10.549], [1.378, 5.684, 6.834], [8.624, 8.854, 14.457], [4.152, 9.084, 11.644], [9.08, 2.609, 9.961], [0.763, 0.157, 10.969], [4.754, 1.205, 6.321], [3.985, 2.627, 6.658], [7.256, 0.268, 10.869], [1.574, 1.318, 13.164], [5.816, 10.239, 8.291], [1.142, 0.468, 6.103], [5.053, 8.496, 12.824], [9.658, 3.0, 8.543], [2.909, 9.912, 12.226], [2.437, 2.69, 6.109], [3.239, 3.636, 12.798], [10.167, 6.987, 8.289], [7.477, 5.748, 11.079], [4.146, 4.082, 10.446], [6.608, 1.218, 13.504], [7.506, 3.908, 5.195], [1.156, 8.044, 10.54], [5.967, 0.355, 9.851], [3.308, 9.922, 7.413], [10.284, 4.087, 11.95], [5.055, 7.336, 6.251], [0.504, 9.463, 9.945], [9.056, 7.528, 9.314], [6.41, 5.675, 9.882], [8.779, 1.889, 12.335], [9.446, 9.005, 9.821], [3.51, 4.808, 11.77], [1.452, 8.335, 6.509], [1.031, 9.946, 8.51], [2.466, 7.11, 10.184], [2.928, 1.677, 10.677], [5.306, 8.948, 6.027], [2.294, 5.734, 11.023], [6.952, 6.819, 12.128], [5.923, 6.235, 5.385], [10.247, 4.506, 8.695], [1.723, 9.815, 7.088], [6.281, 4.722, 5.957], [6.855, 5.044, 7.446], [4.933, 3.802, 6.029], [8.547, 2.899, 7.364], [9.44, 5.187, 6.292], [0.447, 2.175, 7.958], [0.943, 2.064, 6.388], [4.836, 10.209, 6.986], [2.079, 0.752, 11.756], [9.038, 3.225, 11.484], [8.684, 4.637, 17.525], [6.865, 8.588, 17.886], [-0.189, 5.648, 23.15], [-0.194, 8.089, 23.211], [8.561, 1.701, 22.788], [1.557, 5.697, 21.191], [3.307, 5.646, 23.148], [1.558, 0.449, 21.207], [1.557, 6.943, 22.78], [-0.313, 8.582, 17.531], [5.98, 6.766, 14.497], [8.558, 8.422, 21.398], [3.273, 7.1, 15.826], [5.06, 1.701, 22.789], [3.294, 9.699, 19.544], [5.049, 0.597, 19.12], [0.498, 7.17, 16.356], [1.527, 5.697, 19.141], [5.055, 5.701, 21.19], [8.43, 2.142, 17.414], [-0.19, 4.284, 21.673], [1.558, 3.167, 21.392], [6.809, 8.089, 23.213], [-0.191, 2.846, 23.208], [6.839, 9.81, 19.569], [8.558, 6.945, 22.781], [3.315, 1.58, 18.77], [8.487, 9.986, 17.605], [3.557, 4.482, 15.435], [5.237, 9.876, 17.514], [5.889, 2.1, 16.357], [8.661, 5.931, 19.102], [3.308, 9.536, 21.689], [6.626, 1.854, 19.073], [8.561, 5.697, 21.194], [-0.214, 3.062, 16.868], [6.81, 9.537, 21.691], [5.06, 3.172, 21.394], [6.81, 0.404, 23.166], [1.559, 1.699, 22.789], [-0.192, 9.536, 21.69], [8.562, 3.167, 21.39], [6.812, 4.284, 21.67], [-0.188, 0.402, 23.166], [3.306, 8.088, 23.209], [8.613, 0.842, 19.073], [3.31, 0.402, 23.165], [5.061, 4.641, 17.665], [1.453, 9.809, 17.311], [3.178, 6.947, 18.85], [6.873, 4.583, 19.478], [5.06, 8.426, 21.402], [6.812, 2.846, 23.204], [5.059, 0.453, 21.207], [5.058, 6.944, 22.78], [-0.222, 4.634, 19.63], [4.949, 5.83, 15.926], [6.864, 7.131, 19.35], [3.308, 4.283, 21.672], [1.557, 8.422, 21.398], [3.263, 4.543, 19.593], [8.559, 0.448, 21.208], [0.023, 1.794, 18.725], [6.807, 5.649, 23.144], [-0.199, 9.826, 19.479], [1.582, 0.511, 19.06], [1.539, 2.131, 16.359], [1.4, 4.649, 17.414], [3.308, 2.844, 23.205], [6.853, 3.478, 17.618], [1.719, 5.822, 15.61], [5.047, 5.968, 19.155], [0.056, 6.416, 12.327], [3.222, 3.304, 17.433], [5.128, 2.945, 14.254], [8.449, 7.323, 17.335], [8.614, 5.851, 15.612], [9.694, 1.778, 15.305], [-0.178, 4.491, 15.351], [9.873, 9.414, 15.396], [-0.051, 7.128, 18.972], [5.359, 7.225, 17.393], [3.431, 8.566, 17.478], [1.117, 3.501, 13.625], [9.026, 7.371, 13.959], [6.746, 4.578, 15.709], [1.517, 5.78, 13.7], [7.309, 9.105, 15.408], [7.615, 0.857, 15.666], [0.873, 0.496, 15.157]]}, "notes_on_the_results": {"known_limit": "Where our DFT code holds a lanthanide's 4f shell in the core, it uses pslibrary's PAW files with an added f projector. That projector was set by agreement with VASP, so a repeat in VASP isn't wholly independent. "}, "run_times": ["melt and quench of 2 cells with the learned potential PET-MAD, 64 runs (162 atoms): 2,986 to 5,353 s each on 4 vCPUs (AMD EPYC, Intel Xeon).", "r²SCAN relaxation in our DFT code, 128 runs (162 atoms): 137 to 1,012 s each on 16 vCPUs (AMD EPYC, Intel Xeon).", "HSE06 single point in our DFT code, 4 runs (162 atoms): 480 to 729 s each on 16 vCPUs (AMD EPYC)."]}